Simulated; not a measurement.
{"material": "YC₂ on c-BN(001)", "family": "contacts to nitride semiconductors", "design": {"semiconductor": "c-BN", "face": "(001)", "contact": "YC2"}, "name": "YC₂ on c-BN(001)", "semiconductor": "c-BN", "semiconductor_face": "(001)", "contact": "YC2", "contact_structure": "relaxed from COD 1532420", "contact_space_group": "I4/mmm", "spin": "none, so any magnetic order is left out", "terminating_element": null, "segregated_element": null, "method": "Periodic cells of alternating semiconductor and contact, each with two interfaces and its own orientation of the contact, which takes the strain. The learned potential PET-MAD chose each cell's endings and arrangement. Our DFT code then relaxed all but the semiconductor's middle in r²SCAN (PAW, 480 eV). A barrier joins r²SCAN's Fermi level to the bulk's HSE06 band edges through the electrostatic potential in that middle, with spin–orbit coupling in the valence edge. It and the interface energy are means of the cell's two interfaces. The interface energy is against the bulk semiconductor and the strained contact, whose strain energy is the learned potential's, at the chemical potentials given, which are in the middle of any range that is left free, and against the pure element for any added atoms. That with no reservoir has each cell at the potentials that favour it least, of those that the two crystals allow. A relaxation has settled once its forces are under 0.12 eV/Å and the next step promises under 0.03 eV, or once they are under 0.35 eV/Å and two steps have gained under 0.03 eV.", "check_against_measurements": {"summary": "This method failed its comparison with measurements on such contacts. Against published electron barriers of 13 contacts on GaN and AlN, it was 1.16 eV off (root mean square), though studies of n-type and p-type layers differ by more than that among themselves. Within one study, the difference between two contacts was 1.00 eV off, which is worse than the 0.42 eV of predicting none. AlGaN₂, BN, most compounds and interface energies are unchecked. That comparison came before the search was made to favour stoichiometric faces, and a rerun of most of its cases was still worse than predicting none. The calculated gaps of GaN and AlN are 3.15 and 5.61 eV, against a measured 3.43 (Liu et al., MRS Proceedings) and 6.02 (Physical Review B 82, 075208, 2010). So these values are this method's, and aren't known to be a real contact's.", "properties": {}}, "notes": ["with one cell, the barrier is that of the arrangement found, and another search could give a different one", "every interface is clean and at 0 K; the search lets the outer 3 to 4 Å of each crystal mix, which for a reactive metal can take up most or all of the contact, as that may be only 11 Å thick", "the search is short and can miss the lowest arrangement, and the barriers have no image lowering or band bending", "the k-mesh is shifted to leave out the zone's centre, so states at a band's very edge aren't sampled; a negative barrier means that the Fermi level lies in the band, and its size is rough", "VASP supplied the band edges' small steps from the k-mesh to the true extrema, and the spin–orbit shift", "in choosing the cells, any more or less N than a stoichiometric face has was priced at whichever end of the semiconductor's range of chemical potentials favours it least"], "caution": "Some of these results are doubtful; see the notes after them.", "electron_barrier_eV": 2.96, "hole_barrier_eV": 2.82, "hse06_band_gap_eV": 5.78, "interface_energy_J_per_m2": 2.55, "interface_energy_with_no_reservoir_J_per_m2": 2.96, "values_are": "means over the cells", "cells_without_a_result": 0, "barrier_standard_error_eV": 0.3, "barrier_standard_error_is": "from the difference between a cell's two interfaces", "chemical_potentials_against_the_elements_eV": {"B": -1.32, "N": -1.32, "Y": -0.67, "C": -0.34}, "cells": [{"contact_face": "(101)", "contact_strains_percent": [0.4, -1.7], "area_angstrom2": 52.2, "formula": "C32B74N74Y20", "electron_barrier_eV": 2.96, "hole_barrier_eV": 2.82, "interface_energy_J_per_m2": 2.55, "rough_electron_barriers_at_the_semiconductors_upper_and_lower_faces_from_the_field_in_its_middle_eV": [2.66, 3.25], "k_mesh": [4, 4, 1], "largest_force_eV_per_angstrom": 0.359, "relaxation_settled": false, "thickest_mixed_layer_angstrom": 0.0, "contact_atoms": 52, "contact_atoms_over_3.6_angstrom_from_the_semiconductors": 31, "structure_from_the_learned_potential": {"lattice_angstrom": [[5.11, 5.11, 0.0], [-5.11, 5.11, 0.0], [2.297, 2.178, 31.969]], "species": ["Y", "Y", "Y", "Y", "C", "C", "C", "C", "C", "C", "C", "C", "Y", "Y", "Y", "Y", "B", "N", "N", "N", "N", "N", "B", "B", "B", "B", "B", "B", "B", "B", "N", "N", "N", "N", "N", "N", "N", "N", "B", "B", "B", "B", "B", "B", "B", "B", "N", "N", "N", "N", "N", "N", "N", "N", "B", "B", "B", "B", "B", "B", "B", "B", "N", "N", "N", "N", "N", "N", "N", "N", "B", "B", "B", "B", "B", "B", "B", "B", "N", "N", "N", "N", "N", "N", "N", "N", "B", "B", "B", "B", "B", "B", "B", "B", "N", "N", "N", "N", "N", "N", "N", "N", "B", "B", "B", "B", "B", "B", "B", "B", "N", "N", "N", "N", "N", "N", "N", "N", "B", "B", "B", "B", "B", "B", "B", "B", "N", "N", "N", "N", "N", "N", "N", "N", "B", "B", "B", "B", "B", "B", "B", "B", "N", "N", "N", "N", "N", "N", "N", "N", "B", "B", "B", "B", "B", "B", "B", "B", "N", "N", "N", "N", "B", "N", "Y", "Y", "Y", "Y", "C", "C", "C", "C", "C", "C", "C", "C", "Y", "Y", "Y", "Y", "C", "C", "C", "C", "C", "C", "C", "C", "Y", "Y", "Y", "Y", "C", "C", "C", "C", "C", "C", "C", "C"], "cartesian_positions_angstrom": [[1.403, 5.092, -12.882], [-1.176, 7.633, -12.846], [0.07, 1.257, -12.773], [-2.435, 3.762, -12.753], [1.592, 2.784, -11.59], [-0.914, 5.323, -11.584], [0.291, 9.077, -11.482], [-1.788, 1.852, -11.174], [2.393, 3.576, -10.97], [-0.112, 6.108, -10.958], [-4.01, 4.791, -10.933], [-1.56, 2.118, -9.884], [0.192, 3.923, -9.602], [-2.6, 6.27, -9.586], [3.872, 4.799, -9.586], [1.196, 7.484, -9.464], [-1.457, 2.281, -8.462], [-1.178, 7.896, -8.197], [1.325, 5.356, -8.175], [1.331, 2.552, -8.181], [-3.885, 4.852, -8.162], [-1.282, 5.055, -8.164], [0.085, 2.498, -7.33], [2.531, 2.612, -7.316], [-2.51, 5.015, -7.309], [-0.063, 5.163, -7.304], [2.25, 5.188, -7.107], [-4.8, 5.057, -7.104], [-2.391, 2.518, -7.103], [-0.306, 7.728, -7.084], [0.007, 3.835, -6.352], [-2.545, 6.385, -6.354], [0.02, 1.236, -6.353], [2.548, 3.894, -6.356], [-0.024, 6.44, -6.335], [-2.534, 3.794, -6.312], [2.555, 6.392, -6.271], [0.002, 8.949, -6.268], [-3.79, 6.394, -5.429], [1.249, 3.837, -5.423], [-1.314, 6.388, -5.417], [-1.232, 3.827, -5.418], [-1.243, 1.26, -5.39], [3.8, 3.871, -5.381], [1.238, 6.412, -5.373], [-3.798, 3.81, -5.37], [1.279, 2.558, -4.53], [1.265, 5.117, -4.515], [-1.297, 7.675, -4.518], [-1.255, 2.552, -4.518], [-1.272, 5.112, -4.522], [-3.815, 5.111, -4.521], [1.278, 7.666, -4.49], [3.836, 5.118, -4.496], [5.124, 5.109, -3.6], [0.012, 2.554, -3.607], [-2.541, 2.553, -3.601], [-2.546, 5.108, -3.608], [2.548, 2.558, -3.607], [2.549, 5.113, -3.6], [-0.001, 5.111, -3.605], [-0.011, 7.668, -3.598], [0.0, 1.278, -2.71], [0.0, 3.832, -2.71], [-2.555, 3.832, -2.71], [-2.555, 6.387, -2.71], [2.555, 3.832, -2.71], [2.555, 6.387, -2.71], [0.0, 6.387, -2.71], [0.0, 8.942, -2.71], [-3.832, 3.832, -1.807], [1.278, 1.278, -1.807], [3.832, 6.387, -1.807], [-1.278, 3.832, -1.807], [-1.278, 6.387, -1.807], [3.832, 3.832, -1.807], [1.278, 3.832, -1.807], [1.278, 6.387, -1.807], [-3.832, 5.11, -0.903], [1.278, 2.555, -0.903], [-1.278, 2.555, -0.903], [-1.278, 5.11, -0.903], [-1.278, 7.665, -0.903], [3.832, 5.11, -0.903], [1.278, 5.11, -0.903], [1.278, 7.665, -0.903], [-2.555, 2.555, 0.0], [-2.555, 5.11, 0.0], [5.11, 5.11, 0.0], [0.0, 2.555, 0.0], [0.0, 5.11, 0.0], [0.0, 7.665, 0.0], [2.555, 2.555, 0.0], [2.555, 5.11, 0.0], [-2.555, 3.832, 0.903], [-2.555, 6.387, 0.903], [0.0, 1.278, 0.903], [0.0, 3.832, 0.903], [0.0, 6.387, 0.903], [0.0, 8.942, 0.903], [2.555, 3.832, 0.903], [2.555, 6.387, 0.903], [3.832, 6.387, 1.807], [-1.278, 3.832, 1.807], [-3.832, 3.832, 1.807], [1.278, 1.278, 1.807], [1.278, 3.832, 1.807], [1.278, 6.387, 1.807], [-1.278, 6.387, 1.807], [3.832, 3.832, 1.807], [-1.278, 2.555, 2.71], [-1.278, 5.11, 2.71], [-3.832, 5.11, 2.71], [1.278, 2.555, 2.71], [1.278, 5.11, 2.71], [1.278, 7.665, 2.71], [-1.278, 7.665, 2.71], [3.832, 5.11, 2.71], [5.107, 5.113, 3.597], [-0.0, 2.552, 3.598], [2.558, 7.677, 3.595], [-2.558, 5.112, 3.605], [2.555, 2.547, 3.6], [2.564, 5.112, 3.591], [0.002, 5.118, 3.596], [-0.003, 7.665, 3.595], [2.573, 6.403, 4.495], [-0.002, 6.394, 4.509], [0.0, 8.944, 4.507], [0.001, 3.83, 4.504], [2.572, 3.82, 4.503], [-0.003, 1.273, 4.519], [-2.556, 3.845, 4.529], [-2.557, 6.378, 4.528], [1.302, 6.393, 5.34], [1.296, 3.826, 5.356], [-1.278, 1.283, 5.397], [-1.266, 3.887, 5.4], [1.252, 8.973, 5.401], [-1.266, 8.912, 5.397], [-3.844, 6.376, 5.41], [-1.281, 6.354, 5.422], [1.294, 5.136, 6.231], [1.303, 7.672, 6.287], [1.298, 2.52, 6.305], [3.809, 5.093, 6.314], [-1.256, 5.095, 6.366], [-1.241, 7.667, 6.374], [-3.89, 5.106, 6.378], [-1.242, 2.562, 6.383], [2.513, 5.001, 7.078], [0.08, 2.839, 7.086], [0.062, 7.371, 7.093], [-2.56, 2.819, 7.127], [-0.088, 0.13, 7.206], [0.099, 5.164, 7.242], [-2.531, 7.571, 7.326], [-2.614, 5.113, 7.336], [0.351, 3.844, 8.125], [0.225, 6.435, 8.148], [-2.559, 6.331, 8.177], [-2.699, 3.703, 8.226], [2.044, 3.984, 8.341], [-0.288, 0.545, 8.516], [2.673, 6.392, 9.473], [0.205, 8.761, 9.61], [-1.188, 5.058, 9.629], [1.068, 1.974, 9.691], [2.571, 3.98, 9.782], [-1.037, 2.54, 10.937], [0.298, 6.418, 10.944], [3.049, 3.973, 10.981], [-3.623, 5.045, 11.018], [1.139, 7.186, 11.536], [-0.251, 3.336, 11.58], [-2.801, 5.873, 11.602], [-1.312, 7.39, 12.803], [1.266, 4.822, 12.81], [-2.544, 3.579, 12.855], [0.074, 1.089, 12.95], [2.806, 6.3, 14.028], [-1.043, 5.072, 14.086], [0.177, 8.922, 14.009], [1.501, 2.519, 14.098], [-1.571, 1.991, 14.737], [-0.252, 5.866, 14.729], [-4.135, 4.545, 14.724], [2.298, 3.307, 14.754], [-0.058, 3.5, 15.986], [1.229, 7.351, 15.993], [-2.644, 6.038, 15.978], [3.766, 4.776, 16.007], [1.422, 5.008, 17.273], [-2.403, 3.732, 17.244], [-1.153, 7.508, 17.269], [0.153, 1.161, 17.243], [2.216, 5.8, 17.918], [-1.611, 4.475, 17.952], [-0.369, 8.297, 17.913], [0.905, 1.952, 17.938]]}, "structure_relaxed_in_r2scan": {"lattice_angstrom": [[5.11, 5.11, 0.0], [-5.11, 5.11, 0.0], [2.295, 2.136, 32.088]], "species": ["Y", "Y", "Y", "Y", "C", "C", "C", "C", "C", "C", "C", "C", "Y", "Y", "Y", "Y", "B", "N", "N", "N", "N", "N", "B", "B", "B", "B", "B", "B", "B", "B", "N", "N", "N", "N", "N", "N", "N", "N", "B", "B", "B", "B", "B", "B", "B", "B", "N", "N", "N", "N", "N", "N", "N", "N", "B", "B", "B", "B", "B", "B", "B", "B", "N", "N", "N", "N", "N", "N", "N", "N", "B", "B", "B", "B", "B", "B", "B", "B", "N", "N", "N", "N", "N", "N", "N", "N", "B", "B", "B", "B", "B", "B", "B", "B", "N", "N", "N", "N", "N", "N", "N", "N", "B", "B", "B", "B", "B", "B", "B", "B", "N", "N", "N", "N", "N", "N", "N", "N", "B", "B", "B", "B", "B", "B", "B", "B", "N", "N", "N", "N", "N", "N", "N", "N", "B", "B", "B", "B", "B", "B", "B", "B", "N", "N", "N", "N", "N", "N", "N", "N", "B", "B", "B", "B", "B", "B", "B", "B", "N", "N", "N", "N", "B", "N", "Y", "Y", "Y", "Y", "C", "C", "C", "C", "C", "C", "C", "C", "Y", "Y", "Y", "Y", "C", "C", "C", "C", "C", "C", "C", "C", "Y", "Y", "Y", "Y", "C", "C", "C", "C", "C", "C", "C", "C"], "cartesian_positions_angstrom": [[1.424, 5.144, -12.853], [-1.168, 7.697, -12.823], [0.065, 1.286, -12.766], [-2.443, 3.791, -12.75], [1.614, 2.801, -11.63], [-0.91, 5.358, -11.636], [0.338, 9.114, -11.605], [-1.745, 1.907, -11.173], [2.411, 3.612, -11.02], [-0.122, 6.143, -10.993], [-3.986, 4.828, -10.992], [-1.548, 2.119, -9.856], [0.22, 3.946, -9.606], [-2.587, 6.283, -9.577], [3.946, 4.792, -9.656], [1.2, 7.56, -9.463], [-1.477, 2.345, -8.443], [-1.136, 7.899, -8.207], [1.348, 5.318, -8.181], [1.33, 2.555, -8.182], [-3.913, 4.884, -8.177], [-1.276, 5.04, -8.161], [0.092, 2.501, -7.315], [2.572, 2.633, -7.34], [-2.515, 5.014, -7.291], [-0.048, 5.164, -7.291], [2.254, 5.169, -7.102], [-4.8, 5.058, -7.093], [-2.571, 2.53, -7.152], [-0.14, 7.711, -7.145], [0.006, 3.825, -6.353], [-2.538, 6.389, -6.366], [0.022, 1.244, -6.354], [2.551, 3.88, -6.347], [-0.023, 6.417, -6.311], [-2.547, 3.79, -6.307], [2.557, 6.388, -6.289], [0.008, 8.949, -6.274], [-3.783, 6.391, -5.442], [1.253, 3.827, -5.436], [-1.306, 6.384, -5.435], [-1.256, 3.818, -5.438], [-1.256, 1.262, -5.415], [3.816, 3.858, -5.41], [1.243, 6.398, -5.388], [-3.803, 3.82, -5.383], [1.281, 2.552, -4.531], [1.257, 5.108, -4.512], [-1.293, 7.675, -4.518], [-1.261, 2.545, -4.519], [-1.28, 5.102, -4.519], [-3.822, 5.109, -4.515], [1.273, 7.663, -4.496], [3.834, 5.112, -4.506], [5.116, 5.113, -3.609], [0.007, 2.552, -3.618], [-2.547, 2.55, -3.611], [-2.553, 5.11, -3.615], [2.551, 2.556, -3.617], [2.548, 5.112, -3.613], [-0.012, 5.109, -3.613], [-0.012, 7.667, -3.608], [0.0, 1.278, -2.71], [0.0, 3.832, -2.71], [-2.555, 3.832, -2.71], [-2.555, 6.387, -2.71], [2.555, 3.832, -2.71], [2.555, 6.387, -2.71], [0.0, 6.387, -2.71], [0.0, 8.942, -2.71], [-3.832, 3.832, -1.807], [1.278, 1.278, -1.807], [3.832, 6.387, -1.807], [-1.278, 3.832, -1.807], [-1.278, 6.387, -1.807], [3.832, 3.832, -1.807], [1.278, 3.832, -1.807], [1.278, 6.387, -1.807], [-3.832, 5.11, -0.903], [1.278, 2.555, -0.903], [-1.278, 2.555, -0.903], [-1.278, 5.11, -0.903], [-1.278, 7.665, -0.903], [3.832, 5.11, -0.903], [1.278, 5.11, -0.903], [1.278, 7.665, -0.903], [-2.555, 2.555, 0.0], [-2.555, 5.11, 0.0], [5.11, 5.11, 0.0], [0.0, 2.555, 0.0], [0.0, 5.11, 0.0], [0.0, 7.665, 0.0], [2.555, 2.555, 0.0], [2.555, 5.11, 0.0], [-2.555, 3.832, 0.903], [-2.555, 6.387, 0.903], [0.0, 1.278, 0.903], [0.0, 3.832, 0.903], [0.0, 6.387, 0.903], [0.0, 8.942, 0.903], [2.555, 3.832, 0.903], [2.555, 6.387, 0.903], [3.832, 6.387, 1.807], [-1.278, 3.832, 1.807], [-3.832, 3.832, 1.807], [1.278, 1.278, 1.807], [1.278, 3.832, 1.807], [1.278, 6.387, 1.807], [-1.278, 6.387, 1.807], [3.832, 3.832, 1.807], [-1.278, 2.555, 2.71], [-1.278, 5.11, 2.71], [-3.832, 5.11, 2.71], [1.278, 2.555, 2.71], [1.278, 5.11, 2.71], [1.278, 7.665, 2.71], [-1.278, 7.665, 2.71], [3.832, 5.11, 2.71], [5.107, 5.116, 3.61], [0.001, 2.554, 3.604], [2.558, 7.675, 3.608], [-2.555, 5.115, 3.622], [2.558, 2.545, 3.609], [2.565, 5.113, 3.608], [-0.005, 5.108, 3.604], [-0.009, 7.662, 3.608], [2.57, 6.405, 4.5], [-0.015, 6.384, 4.502], [-0.012, 8.943, 4.508], [0.004, 3.83, 4.506], [2.559, 3.816, 4.509], [-0.001, 1.282, 4.513], [-2.557, 3.843, 4.531], [-2.562, 6.385, 4.539], [1.279, 6.384, 5.349], [1.296, 3.843, 5.389], [-1.263, 1.294, 5.409], [-1.272, 3.864, 5.431], [1.247, 8.95, 5.421], [-1.278, 8.934, 5.427], [-3.842, 6.376, 5.428], [-1.295, 6.35, 5.445], [1.283, 5.142, 6.235], [1.274, 7.658, 6.272], [1.289, 2.52, 6.32], [3.8, 5.116, 6.306], [-1.267, 5.087, 6.377], [-1.254, 7.667, 6.386], [-3.897, 5.093, 6.37], [-1.236, 2.571, 6.355], [2.508, 5.242, 7.149], [0.066, 2.823, 7.092], [0.05, 7.349, 7.081], [-2.575, 2.546, 7.194], [-0.098, 0.146, 7.187], [0.092, 5.158, 7.25], [-2.545, 7.558, 7.353], [-2.648, 5.034, 7.364], [0.353, 3.829, 8.131], [0.175, 6.447, 8.167], [-2.591, 6.295, 8.183], [-2.703, 3.63, 8.229], [2.06, 3.991, 8.328], [-0.26, 0.542, 8.51], [2.618, 6.421, 9.438], [0.218, 8.781, 9.681], [-1.219, 5.052, 9.627], [1.075, 1.929, 9.716], [2.549, 3.962, 9.782], [-1.039, 2.551, 11.006], [0.289, 6.382, 11.01], [2.934, 3.886, 11.006], [-3.663, 5.036, 11.08], [1.099, 7.174, 11.625], [-0.259, 3.345, 11.649], [-2.825, 5.869, 11.684], [-1.346, 7.384, 12.777], [1.285, 4.84, 12.84], [-2.586, 3.593, 12.834], [0.112, 1.12, 12.989], [2.818, 6.321, 14.086], [-1.044, 5.041, 14.151], [0.17, 8.894, 14.088], [1.514, 2.542, 14.177], [-1.549, 1.998, 14.806], [-0.265, 5.831, 14.805], [-4.151, 4.537, 14.79], [2.311, 3.333, 14.823], [-0.029, 3.5, 16.08], [1.241, 7.326, 16.031], [-2.642, 6.035, 16.036], [3.782, 4.797, 16.097], [1.463, 5.027, 17.349], [-2.425, 3.72, 17.324], [-1.124, 7.529, 17.301], [0.159, 1.157, 17.333], [2.244, 5.814, 18.019], [-1.606, 4.468, 17.987], [-0.353, 8.294, 17.98], [0.925, 1.956, 18.014]]}}], "notes_on_the_results": {"notes": ["the relaxation of cell 1 stopped before it had settled, so those values aren't a fully relaxed interface's", "the search could add or remove atoms at the chemical potentials given, as if from a reservoir, and the interface energy includes what that gained; had the two crystals been their only source, with pure elements left over, the same cells would give 2.96 J/m², or less if those elements reacted in turn"]}, "run_times": ["structure search with the learned potential PET-MAD, 2 runs (99 to 200 atoms): 844 to 1,543 s each on 16 vCPUs (AMD EPYC).", "r²SCAN relaxation in our DFT code (200 atoms): 338 s on 16 vCPUs (AMD EPYC).", "r²SCAN single point in our DFT code (200 atoms): 682 s on 16 vCPUs (Intel Xeon)."]}